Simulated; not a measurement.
{"formula": "AgSbSCl2", "space_group": "Cmcm", "property": "refractive index and optical absorption", "method": {"name": "r²SCAN+rVV10 by independent particles, moved to HSE06's gap, without excitons, local fields, phonons or spin–orbit coupling", "program": "dft", "known_error": "In our tests on 54 crystals with direct gaps over 1.2 eV, it missed the refractive index measured below the gap by 3% on average, while Abbe numbers were about a quarter too high, and absorption near the edge was often only half the measured."}, "notes": ["Local fields would lower the index and the absorption most for light polarised perpendicular to its layers. In our tests on four layered semiconductors, that index less the one within the layers was 0.2 to 0.6 too high, so a large birefringence may be half the real one, and a small one many times too small or of the wrong sign. If p, d or f levels of Sb form a band edge, spin–orbit coupling mixes them, which can brighten a weak or forbidden transition, though not one that parity forbids, and can shrink the spread between polarisations.", "The onsets share the error of HSE06's gap. In our tests on 80 compounds of Cu or Ag, HSE06 missed the measured gap by 0.35 eV on average, and was usually too narrow.", "Coordinates of k are in the reciprocal axes of the conventional cell.", "The remaining notes are on the crystal's structure and ground state.", "r²SCAN+rVV10 puts Cu's and Ag's filled d levels too high, so such a compound's gap is typically 1 to 2 eV too narrow, and can close."], "caution": "Some of these results are doubtful; see the notes after them.", "values": {"refractive_index_at_long_wavelengths": 2.53, "electronic_permittivity": 6.41, "refractive_index_at_589_nm": 2.76, "refractive_index_at_589_nm_by_polarisation": {"along a": 2.82, "along b": 2.71, "along c": 2.75}, "birefringence_at_long_wavelengths": 0.094, "birefringence_at_589_nm": 0.115, "abbe_number": null, "onset_of_direct_absorption_at_1_per_μm_eV": 2.35, "onset_above_band_gap_eV": 0.64, "onset_of_direct_absorption_at_10_per_μm_eV": 3.08, "direct_absorption_at_589_nm_per_μm": 0.41, "efficiency_of_an_ideal_solar_cell_0.5_μm_thick_by_direct_absorption_percent": 13.4}, "structure": {"cell": {"a": 3.884, "b": 13.922, "c": 8.662}, "sites": [["Ag", "4a", 0, 0, 0], ["Sb", "4c", 0, 0.2976, 0.25], ["S", "4c", 0, 0.9184, 0.25], ["Cl", "8f", 0, 0.3452, 0.5543]], "relaxed_in": "r²SCAN+rVV10", "starting_structure": "a calculated one from the Alexandria database"}, "ground_state": {"method": "r²SCAN+rVV10", "program": "dft", "energy_above_hull_meV_per_atom": 18, "magnetic_order": "none"}, "notes_on_the_results": {"notes": ["Every transition is moved up by 0.68 eV, which makes the least direct gap 1.71 eV, as in HSE06. That is also its band gap.", "The transition across r²SCAN+rVV10's least direct gap, at the zone-boundary point k = (0, 1, 0), is forbidden or nearly so: its Kane energy 2|p|²/m is under 0.01 eV. The first transition at that point whose mean Kane energy is 1 eV or more lies 1.91 eV higher.", "Direct absorption that is under 1 per μm, but can still matter in a thick piece, begins at the least direct gap of 1.71 eV.", "Some polarisation reaches 1 per μm at 2.23 eV, and at 2.67 eV all of them do, a spread of 0.44 eV. By axis, it is first reached at 2.67 eV along a, 2.27 eV along b and 2.23 eV along c.", "Up to 9 eV, the mean ε₂, smoothed by 0.1 eV, has peaks of 7.8 at 4.3 eV and 9.0 at 5.5 eV.", "Light of 589 nm lies above the direct gap, so the index there is the real part of a complex one, which we haven't tested and which can change fast with the wavelength. The mean index rises by 0.1877 from 656 to 486 nm, for an Abbe number of 9.4, which doesn't count, since the crystal absorbs at or near those wavelengths.", "Sunlight (AM1.5G) offers 22.2 mA/cm² above the band gap of 1.71 eV, of which a film 500 nm thick on a mirror, with no reflection at its front, absorbs 10.5. With only the radiative loss of a perfect absorber with that gap, a film's efficiency would be 13.4%.", "Spin–orbit coupling, which is left out, narrows the least direct gap by 0.05 eV, and may move the onsets by as much."]}, "run_times": {"this_property": ["HSE06 single point with band energies (10 atoms, 80 k-points, bands at 1 k-point): 22 s on 16 vCPUs (Intel Xeon).", "r²SCAN+rVV10 single point with independent-particle optics (10 atoms, 80 k-points, 98 bands, k·p interpolation between the k-points): 68 s on 4 vCPUs (Intel Xeon).", "r²SCAN+rVV10 single point with independent-particle optics (10 atoms, 80 k-points, 1 k-point for the optics, 16 empty bands): 30 s on 4 vCPUs (Intel Xeon).", "Together these used 12 vCPU-minutes."]}}